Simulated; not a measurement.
{"formula": "K2Mg3S4", "space_group": "P2/c", "property": "Bader charges", "method": {"name": "r²SCAN+rVV10, with Bader's analysis of the density", "program": "our DFT code", "known_error": "In our tests on over 100 crystals, our DFT code's and VASP's mean charges of an element differed by 0.01 e in the median, and by about 0.3 e at most, in perchlorates, where our DFT code's match a calculation with all the electrons."}, "notes": ["A Bader charge is not an oxidation state: in a salt it's usually smaller, and in an alloy it also counts how the atoms share the space.", "Our own script averages the atoms' charges, and gives any maximum of the density on a bond between two like atoms of a non-metal or metalloid to those atoms.", "The remaining notes are on the crystal's structure and ground state.", "The gap in r²SCAN+rVV10 is typically 20 to 30% too narrow, by our tests."], "values": {"mean_charges_e": {"K": 0.84, "Mg": 1.66, "S": -1.67}, "mean_basin_volumes_Å3": {"K": 22.4, "Mg": 6.2, "S": 39.8}}, "structure": {"cell": {"a": 7.293, "b": 5.985, "c": 11.008, "beta": 112.14}, "sites": [["K", "2a", 0, 0, 0], ["K", "2e", 0, 0.4983, 0.25], ["Mg", "2f", 0.5, 0.7506, 0.25], ["Mg", "4g", 0.4993, 0.25, 0.0294], ["S", "4g", 0.2887, 0.0329, 0.8319], ["S", "4g", 0.2886, 0.4656, 0.5624]], "relaxed_in": "r²SCAN+rVV10", "starting_structure": "a calculated one from the Open Quantum Materials Database"}, "ground_state": {"method": "r²SCAN+rVV10", "program": "our DFT code", "energy_above_hull_meV_per_atom": 20, "magnetic_order": "none"}, "run_times": {"this_property": ["Our DFT code, r²SCAN+rVV10 single point with Bader charges (18 atoms, 96 k-points): 9 s on 16 vCPUs (AMD EPYC)."]}}